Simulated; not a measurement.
{"formula": "La2SnS5", "space_group": "Pbam", "property": "point defect", "of": {"defect": "interstitial Sn"}, "method": {"name": "HSE06 supercell at one k-point, with the atoms held where r²SCAN left them after a search in PBEsol, and corrected for its size", "program": "VASP 6.6.1, with our DFT code for the band gap and the permittivities, and pydefect 0.10.1 for the correction", "known_error": "This sort of defect wasn't checked systematically, but donors' levels deeper than 0.1 eV were 0.3 eV from measured ones on average, and anion vacancies' 0.5 eV."}, "notes": ["Charges from +4 to 0 were calculated, in a supercell of 64 atoms whose images lie 11.3 Å apart. There, at one mean-value k-point, away from Γ, VASP relaxed 19 defect structures with PBEsol, and then, with r²SCAN, the best at each charge that the defect held. A relaxation stops, often at its first step in the second functional, once it is predicted to gain under 4 meV more in the first or 8 meV in the second, and that gain is counted. One that runs out of steps may have up to 50 meV left. The size correction (after Kumagai and Oba) uses a static permittivity of 22 to 27 by axis, from our DFT code's perturbation theory with r²SCAN. That functional gives this crystal a direct gap of only 0.31 eV, so the permittivity is a rough one, from a coarse k-mesh that avoids the points of high symmetry.", "VASP then ran HSE06 on four of the defect's structures and on the perfect cell, with the atoms held. Those are the states that were stable in r²SCAN or might become so, and the hybrid hasn't tested any other charge. The valence-band top is the perfect cell's highest level, moved by r²SCAN's step from its k-point to the true top, and the gap of 0.6 eV is HSE06's by our DFT code. These values leave out spin–orbit coupling, which hardly changes the ground state's gap.", "Only its likeliest places were calculated, so a lower one may have been missed. Only the nearest neighbours are listed, so longer bonds may be left out.", "A shallow level's depth isn't the hybrid's own, since the model takes its mass and permittivity from the study in r²SCAN."], "caution": "Some of these results are doubtful; see the notes after them.", "structure": {"cell": {"a": 7.978, "b": 11.352, "c": 4.024}, "sites": [["La", "4g", 0.0742, 0.3312, 0], ["Sn", "2b", 0, 0, 0.5], ["S", "2d", 0, 0.5, 0.5], ["S", "4g", 0.1867, 0.0697, 0], ["S", "4h", 0.1431, 0.7987, 0.5]], "relaxed_in": "r²SCAN", "starting_structure": "a calculated one from the Materials Project"}, "values": {"host_band_gap_eV": 0.59, "stable_charges": [4, 2, 1, 0], "further_charges_may_be_stable": true, "transition_levels": [{"charges": "+4/+2", "above_valence_band_eV": 0.05, "below_conduction_band_eV": 0.54}, {"charges": "+2/+1", "above_valence_band_eV": 0.57, "below_conduction_band_eV": 0.02, "kind": "shallow donor"}, {"charges": "+1/0", "above_valence_band_eV": 0.59, "below_conduction_band_eV": 0.0, "kind": "shallow donor"}]}, "ground_state": {"method": "r²SCAN", "program": "our DFT code", "energy_above_hull_meV_per_atom": 0, "magnetic_order": "none"}, "notes_on_the_results": {"notes": ["As the Fermi level rises through the gap, the defect's charge goes from +4 to +2, then +1, then 0. (+4/+2) lies 0.05 eV above the valence-band top and 0.54 eV below the conduction-band bottom. It takes more than one electron at once (negative U), and there the charge +3 lies 0.18 eV higher. (+2/+1) is shallow: no deeper state of its electron was found, and a hydrogen-like model with a calculated band mass of 0.21 free-electron masses binds it by roughly 0.02 eV. (+1/0) is shallow: no deeper state of its electron was found, and a hydrogen-like model with a calculated band mass of 0.21 free-electron masses binds it by under 0.01 eV. No negative state was found to be stable in the gap.", "Counting from the valence-band top, the study from r²SCAN's energies, in the same gap, has (+2/+1) shallow, about 0.02 eV from the conduction-band bottom by a hydrogen-like model; (+1/0) shallow, under 0.01 eV from the conduction-band bottom by a hydrogen-like model.", "At a charge of +2, it has 4 S at 2.50 Å and 1 Sn at 2.68 Å, and one Sn atom has moved 1.3 Å away from it. At a charge of +4, it has 4 S at 2.50 to 2.75 Å and 1 Sn at 3.00 Å, and one Sn atom has moved 1.5 Å away from it.", "In HSE06 some of the charge is in a band at a charge of +1, so that state is left out.", "No run was made at a negative charge, since the search stops where PBEsol shows no level of the defect's own for more electrons, so such a state isn't ruled out. That near the valence-band top, and at so high a charge, (+4/+2) may not lie in the gap at all, given the error of the correction for the cell's size.", "These further numbers aren't settled. A state at a charge of +1 isn't counted, since some of the charge is in a band. If it is counted, then by HSE06's own states, at +4, +3, +2 and +1, (+2/+1) lies 0.37 eV inside the conduction band. The energy of so spread an electron depends on the cell. At its one k-point, the perfect crystal's lowest empty level lies 0.76 eV above the conduction-band bottom, and the electron gains up to 0.09 eV by exchange with itself.", "The remaining notes are on the crystal's structure and ground state.", "In r²SCAN, a gap as narrow as this crystal's is often half the real one, or less."]}, "run_times": {"this_property": ["Our DFT code, r²SCAN single point (16 atoms, 24 k-points): 13 s on 4 vCPUs (AMD EPYC).", "Our DFT code, HSE06 single point with band energies, 2 runs (16 atoms, 48 k-points): 2.0 min (bands at 1 k-point) and 2.6 min (bands at 4 k-points) on 32 vCPUs (AMD EPYC).", "Our DFT code, r²SCAN single point with band energies (16 atoms, 72 k-points, bands at 4 k-points): 24 s on 4 vCPUs (AMD EPYC).", "Our DFT code, r²SCAN DFPT permittivity and Born charges with their ground state (16 atoms, 30 k-points): 2.5 min on 16 vCPUs (AMD EPYC).", "Our DFT code, r²SCAN DFPT Γ-point phonons with their ground state (16 atoms, 30 k-points): 21 min on 16 vCPUs (AMD EPYC).", "pydefect, finite-size charge corrections, 22 runs: 2 to 3 s each on 4 vCPUs (AMD EPYC), summing to 56 s.", "Its runs, timed or not, include those on the perfect crystal, and the semilocal search for the defect's structures."]}}